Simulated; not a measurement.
{"formula": "RbK2As", "space_group": "Fm-3m", "property": "band gap", "method": {"name": "HSE06, without phonons or spin–orbit coupling, but for the values that name the coupling", "program": "dft", "known_error": "In our tests on 150 semiconductors to which it gave 1 to 4 eV, HSE06 missed the measured gap by 0.3 eV on average, and was up to about 1 eV too narrow in ionic ones."}, "notes": ["In our tests on 16 gaps under 4 eV, HSE06 with the coupling was 0.2 eV narrower than measured on average, and it can be 1 eV narrower in an ionic crystal."], "structure": {"cell": {"a": 8.069}, "sites": [["Rb", "4a", 0, 0, 0], ["K", "8c", 0.25, 0.25, 0.25], ["As", "4b", 0.5, 0.5, 0.5]], "relaxed_in": "r²SCAN+rVV10", "starting_structure": "a calculated one from the Alexandria database"}, "values": {"band_gap_eV": 1.48, "gap_type": "direct", "valence_top_at": "Γ", "conduction_bottom_at": "Γ", "least_direct_gap_eV": 1.48, "band_gap_with_spin_orbit_eV": 1.41}, "ground_state": {"method": "r²SCAN+rVV10", "program": "dft", "energy_above_hull_meV_per_atom": 0, "band_gap_eV": 1.32, "magnetic_order": "none"}, "notes_on_the_results": {"notes": ["The valence bands are as high at X, to within 0.01 eV.", "The gap with spin–orbit coupling is HSE06's, less the 0.07 eV that the coupling takes from the gap in r²SCAN on this structure.", "The remaining notes are on the crystal's structure and ground state.", "An estimate puts this formula's other structure higher. It rests on a stored DFT result in the DFT code's r²SCAN, shifted by a fit to the scale of the DFT code's r²SCAN+rVV10. Only the shift depends on a structure that a learned potential relaxed."]}, "run_times": {"this_property": ["HSE06 single point with band energies (4 atoms, 5×5×5 k-mesh, bands at 3 k-points): 7 s on 16 vCPUs (Intel Xeon).", "r²SCAN single point, 2 runs (4 atoms): 3 s (7×7×7 k-mesh) and 4 s (4×4×4 k-mesh) on 4 vCPUs (Intel Xeon).", "r²SCAN single point with band energies, 2 runs (4 atoms, 4×4×4 k-mesh): 4 s (bands at 6 k-points) and 7 s (bands at 33 k-points) on 4 vCPUs (Intel Xeon).", "r²SCAN+SOC single point with band energies (4 atoms, 4×4×4 k-mesh, with a search for the band edges over many further k-points): 4 s on 16 vCPUs (Intel Xeon).", "Together these used 4.1 vCPU-minutes.", "Of these, the runs added for a study of the band edges with spin–orbit coupling (methods run: r²SCAN, r²SCAN+SOC) used 2.3 vCPU-minutes.", "A calculation may also rest on runs that weren't added for it."]}}